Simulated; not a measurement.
{"material": "amorphous Ta₁O₁.₅₂N₀.₆₅ on monolayer WS₂", "family": "amorphous insulators on monolayer channels", "design": {"channel": "WS2", "host": "Ta", "guest": null, "share": 0.1, "nitrogen": 0.3}, "what": "one periodic stack of amorphous Ta₁O₁.₅₂N₀.₆₅ and monolayer WS₂, with two interfaces", "formula": "Ta35W12H8N23O57S24", "method": "A stack is periodic, with one perfect trigonal prismatic sheet of 12 formula units between the two faces of a film of the insulator. The film was melted and quenched alone by the learned potential PET-MAD, with every mass set to 25 u, and four hydrogens on each face, which extra anions balance (two H₂O in an oxide). Restraints kept it within 21 Å, the anions apart, and each hydrogen on an anion near its face. That potential, with D3's dispersion, laid the sheet on the film and set the stack's height. Then r²SCAN+rVV10 relaxed its atoms for up to about eight steps at Γ, and r²SCAN at one other k-point lined up the sheet and the film's middle by the potentials at their atoms. The insulator's edges are medians over 6 cells of the glass alone, which PET-MAD quenched and r²SCAN relaxed. They are from PBE0 with 1/ε∞ of exact exchange, in one snapshot of PET-MAD's zero-point and 300 K vibrations. The sheet is cut from the 2H crystal, as r²SCAN+rVV10 relaxes that. Its edges are the free sheet's in HSE06, each moved as spin–orbit coupling moves r²SCAN's. The code is our DFT code, but for the crystal, the spin–orbit shifts and the glass's ε∞, which are VASP's.", "check_against_measurements": {"summary": "This method failed its check, against 20 barriers for holes by photoemission on MoS₂ and WS₂ of one or more layers. A change of insulator was 1.31 eV off (root mean square), where 0.5 was allowed and predicting no change gives 1.28. The values were 1.0 eV off, and the worst, one each of TiO₂ and ZnO, 2.5 eV. Three changes of channel on silica were 0.95 eV off, against 0.57. Six conduction edges by internal photoemission were from 0.4 eV too low to 1.4 eV too high. These figures are from before hydrogen was tethered to the anions in the melt. The channel's gap, which the barrier for electrons subtracts, is unchecked, as are the density, the permittivity and the bonds.", "properties": {}}, "caveats": ["The barriers rest on the dipoles of the film's faces, which the potential and the assumed amount of hydrogen set, and the standard errors leave that out. The potential feels no long-range field, and nothing keeps a film unpolarised. So a stack's barriers are for the film's middle, between faces whose own can differ by 2 eV. An insulator that is grown on a sheet may meet it quite differently, and its screening of the sheet's gap isn't included.", "A stack has a gap if r²SCAN gives it over 0.3 eV at its one k-point. The others are averaged in, and the mean is unsound if they are the majority.", "By our own rule, a cell is partly crystallised if its cations' strongest Bragg peak is over half a perfect crystal's. Glassy ones have 0.15 to 0.4 of it, and some lie between.", "The hybrid's gaps of these glasses can miss those of real films by about 2 eV either way. Silica's is 9.9 eV against a measured 8.9 (Afanas'ev and Stesmans, 2000).", "The quick quench leaves defects in some films, such as molecules of water, or silicon with under four anions."], "this_stack": {"electron_barrier_ev": 0.566, "hole_barrier_ev": 1.158, "r2scan_gap_at_one_k_point_ev": 2.243}, "mean_of_all_stacks": {"electron_barrier_ev": 0.352, "hole_barrier_ev": 1.37, "percent_with_a_gap": 93.75}, "partly_crystallised": false, "strongest_bragg_peak_of_the_cations": 0.34, "closest_pair_across_without_hydrogen": {"atoms": "S–O", "angstrom": 2.96}, "hydrogens_on_no_anion": 0, "oxygens_with_two_or_more_hydrogens": 0, "quench_ps": 14.1, "structure_from_learned_potential": {"lattice_angstrom": [[10.97, 0.0, 0.0], [-5.485, 9.5, 0.0], [0.0, 0.0, 26.88]], "sites_fractional": [["W", 0.1689, 0.6711, 0.0498], ["S", 0.8343, 0.3376, 0.9923], ["S", 0.8352, 0.3376, 0.1082], ["W", 0.335, 0.0041, 0.0497], ["S", 0.0019, 0.6704, 0.9917], ["S", 0.0023, 0.6713, 0.108], ["W", 0.1687, 0.1702, 0.0494], ["S", 0.8361, 0.8383, 0.9914], ["S", 0.8351, 0.8376, 0.1076], ["W", 0.3357, 0.5052, 0.0486], ["S", 0.0021, 0.1701, 0.9921], ["S", 0.0028, 0.1712, 0.1077], ["W", 0.5023, 0.8382, 0.0494], ["S", 0.1681, 0.5044, 0.9915], ["S", 0.1701, 0.5047, 0.1074], ["W", 0.5021, 0.3375, 0.049], ["S", 0.1687, 0.0039, 0.9914], ["S", 0.1688, 0.0051, 0.1078], ["W", 0.669, 0.6714, 0.0492], ["S", 0.335, 0.3366, 0.991], ["S", 0.3355, 0.3392, 0.106], ["W", 0.835, 0.004, 0.0498], ["S", 0.5027, 0.672, 0.9908], ["S", 0.502, 0.6711, 0.107], ["W", 0.6685, 0.1708, 0.0499], ["S", 0.3352, 0.8376, 0.9915], ["S", 0.3358, 0.838, 0.1077], ["W", 0.8353, 0.5042, 0.0501], ["S", 0.502, 0.1704, 0.9914], ["S", 0.5013, 0.1717, 0.1077], ["W", 0.0022, 0.8377, 0.0497], ["S", 0.6692, 0.5042, 0.9914], ["S", 0.6673, 0.5042, 0.1075], ["W", 0.0018, 0.3377, 0.05], ["S", 0.6695, 0.0053, 0.9914], ["S", 0.6686, 0.0043, 0.1078], ["O", 0.7169, 0.597, 0.4892], ["Ta", 0.9981, 0.7593, 0.7295], ["Ta", 0.8685, 0.9773, 0.628], ["O", 0.4336, 0.0418, 0.6631], ["Ta", 0.4095, 0.5316, 0.5905], ["Ta", 0.5107, 0.6715, 0.8048], ["O", 0.469, 0.2365, 0.8208], ["Ta", 0.8883, 0.2435, 0.8293], ["O", 0.4124, 0.2133, 0.602], ["O", 0.9896, 0.7588, 0.6586], ["Ta", 0.1575, 0.3391, 0.4132], ["N", 0.0755, 0.7764, 0.5149], ["N", 0.2208, 0.2688, 0.7734], ["O", 0.606, 0.4618, 0.659], ["O", 0.3269, 0.418, 0.3762], ["Ta", 0.9088, 0.63, 0.3652], ["O", 0.9459, 0.9978, 0.3168], ["Ta", 0.7565, 0.9919, 0.7296], ["O", 0.1376, 0.2323, 0.5388], ["Ta", 0.0357, 0.4088, 0.2977], ["Ta", 0.0501, 0.0713, 0.7982], ["O", 0.1951, 0.1172, 0.85], ["Ta", 0.3187, 0.3051, 0.2776], ["Ta", 0.4152, 0.1632, 0.445], ["O", 0.0836, 0.4152, 0.3689], ["Ta", 0.2251, 0.182, 0.5885], ["N", 0.5706, 0.9288, 0.6947], ["N", 0.0642, 0.1343, 0.406], ["O", 0.771, 0.3551, 0.5113], ["O", 0.8117, 0.1057, 0.6617], ["Ta", 0.8744, 0.0647, 0.4466], ["O", 0.2939, 0.3594, 0.6325], ["O", 0.8531, 0.9019, 0.4814], ["O", 0.6708, 0.8416, 0.7787], ["O", 0.041, 0.6222, 0.7534], ["O", 0.2583, 0.446, 0.473], ["O", 0.5392, 0.6557, 0.6353], ["O", 0.1675, 0.9866, 0.5775], ["Ta", 0.831, 0.3799, 0.5856], ["N", 0.2358, 0.1257, 0.3073], ["Ta", 0.3747, 0.8987, 0.7118], ["N", 0.6757, 0.2467, 0.6226], ["O", 0.0242, 0.3925, 0.7901], ["O", 0.8856, 0.8538, 0.5819], ["O", 0.2679, 0.0523, 0.4027], ["Ta", 0.5027, 0.2614, 0.6642], ["N", 0.0745, 0.1124, 0.6384], ["O", 0.2012, 0.8949, 0.7247], ["O", 0.5264, 0.7463, 0.8688], ["O", 0.7846, 0.9119, 0.3937], ["N", 0.2681, 0.6928, 0.6944], ["O", 0.9926, 0.8794, 0.7803], ["O", 0.2766, 0.3924, 0.8785], ["Ta", 0.1618, 0.5425, 0.7493], ["O", 0.4423, 0.3406, 0.452], ["Ta", 0.0146, 0.785, 0.585], ["N", 0.785, 0.8505, 0.6815], ["N", 0.2327, 0.5289, 0.5798], ["O", 0.3389, 0.2684, 0.2105], ["O", 0.7014, 0.0257, 0.4842], ["O", 0.7097, 0.9614, 0.5866], ["O", 0.9707, 0.4898, 0.6362], ["O", 0.0469, 0.8133, 0.3421], ["O", 0.6009, 0.2616, 0.7289], ["Ta", 0.3342, 0.3037, 0.8298], ["O", 0.887, 0.2242, 0.2949], ["Ta", 0.1094, 0.0135, 0.354], ["Ta", 0.7959, 0.2966, 0.4462], ["O", 0.1912, 0.3794, 0.2815], ["Ta", 0.6535, 0.6402, 0.6907], ["N", 0.0693, 0.5083, 0.2332], ["Ta", 0.5152, 0.5533, 0.3522], ["Ta", 0.615, 0.0408, 0.632], ["O", 0.6506, 0.9398, 0.3037], ["O", 0.4486, 0.9803, 0.7767], ["Ta", 0.1679, 0.6102, 0.6311], ["O", 0.427, 0.4059, 0.5464], ["O", 0.7959, 0.1475, 0.3944], ["Ta", 0.771, 0.7507, 0.4341], ["O", 0.5037, 0.5062, 0.8226], ["Ta", 0.9229, 0.6033, 0.4906], ["O", 0.3592, 0.0811, 0.5066], ["O", 0.3354, 0.2198, 0.6979], ["N", 0.4986, 0.4177, 0.3042], ["N", 0.986, 0.3355, 0.8924], ["O", 0.3203, 0.6288, 0.7914], ["Ta", 0.5537, 0.8758, 0.5244], ["Ta", 0.5793, 0.1735, 0.7894], ["O", 0.7468, 0.1387, 0.7669], ["N", 0.5138, 0.6745, 0.5315], ["Ta", 0.1027, 0.3925, 0.5236], ["O", 0.9511, 0.5217, 0.3193], ["Ta", 0.2988, 0.8944, 0.5365], ["O", 0.7122, 0.2394, 0.8437], ["N", 0.5587, 0.6334, 0.4243], ["N", 0.9828, 0.1039, 0.7314], ["O", 0.8669, 0.5784, 0.5661], ["O", 0.7945, 0.6366, 0.7318], ["O", 0.9367, 0.2953, 0.5685], ["O", 0.5951, 0.1976, 0.428], ["N", 0.4774, 0.9486, 0.5759], ["O", 0.7358, 0.6301, 0.3593], ["Ta", 0.8116, 0.0497, 0.3334], ["O", 0.5124, 0.6024, 0.7339], ["Ta", 0.1635, 0.242, 0.6991], ["N", 0.9324, 0.727, 0.4303], ["N", 0.9719, 0.2734, 0.4647], ["N", 0.1944, 0.7673, 0.5972], ["O", 0.4983, 0.685, 0.3169], ["N", 0.9149, 0.0882, 0.836], ["O", 0.144, 0.4108, 0.6994], ["N", 0.3829, 0.8306, 0.4906], ["O", 0.0455, 0.5248, 0.506], ["Ta", 0.5142, 0.5335, 0.4869], ["N", 0.8756, 0.4757, 0.4196], ["H", 0.5531, 0.792, 0.3091], ["H", 0.0319, 0.5727, 0.2238], ["H", 0.4127, 0.318, 0.1866], ["H", 0.1326, 0.5085, 0.2058], ["H", 0.5169, 0.7258, 0.904], ["H", 0.1784, 0.3647, 0.8852], ["H", 0.0021, 0.4308, 0.9033], ["H", 0.9715, 0.2763, 0.9231]]}, "structure_after_r2scan": {"lattice_angstrom": [[10.97, 0.0, 0.0], [-5.485, 9.5, 0.0], [0.0, 0.0, 26.88]], "sites_fractional": [["W", 0.1586, 0.6779, 0.0499], ["S", 0.8242, 0.3442, 0.9921], ["S", 0.8254, 0.3442, 0.1087], ["W", 0.3249, 0.0108, 0.05], ["S", 0.9915, 0.6774, 0.9917], ["S", 0.9922, 0.6778, 0.1085], ["W", 0.1591, 0.1774, 0.0499], ["S", 0.8255, 0.8445, 0.9916], ["S", 0.8249, 0.8438, 0.1085], ["W", 0.3253, 0.5109, 0.0491], ["S", 0.9916, 0.1761, 0.9923], ["S", 0.9921, 0.1775, 0.1085], ["W", 0.4919, 0.8447, 0.0498], ["S", 0.1581, 0.5112, 0.9915], ["S", 0.1595, 0.5111, 0.1079], ["W", 0.4919, 0.3445, 0.0498], ["S", 0.1585, 0.0107, 0.9915], ["S", 0.1586, 0.0112, 0.1085], ["W", 0.6589, 0.6776, 0.0498], ["S", 0.3255, 0.3434, 0.9912], ["S", 0.325, 0.3458, 0.1074], ["W", 0.8245, 0.0102, 0.0502], ["S", 0.4926, 0.6782, 0.9913], ["S", 0.4914, 0.6772, 0.1079], ["W", 0.6584, 0.1774, 0.0503], ["S", 0.3251, 0.8446, 0.9915], ["S", 0.3253, 0.8442, 0.1083], ["W", 0.8251, 0.5109, 0.0503], ["S", 0.4919, 0.1773, 0.9916], ["S", 0.4914, 0.1778, 0.1084], ["W", 0.992, 0.8445, 0.0501], ["S", 0.659, 0.5109, 0.9915], ["S", 0.6582, 0.511, 0.1084], ["W", 0.9916, 0.3441, 0.0501], ["S", 0.6589, 0.0115, 0.9915], ["S", 0.658, 0.0104, 0.1086], ["O", 0.7204, 0.5964, 0.4893], ["Ta", 0.9986, 0.7574, 0.7295], ["Ta", 0.8708, 0.9746, 0.6272], ["O", 0.4405, 0.0431, 0.6612], ["Ta", 0.4148, 0.5305, 0.5914], ["Ta", 0.5118, 0.6662, 0.8045], ["O", 0.4681, 0.2341, 0.8201], ["Ta", 0.8851, 0.2381, 0.8269], ["O", 0.4154, 0.2125, 0.6014], ["O", 0.9868, 0.749, 0.6578], ["Ta", 0.1641, 0.339, 0.4138], ["N", 0.0807, 0.7716, 0.515], ["N", 0.2237, 0.2717, 0.773], ["O", 0.6085, 0.4609, 0.6576], ["O", 0.3323, 0.4187, 0.3764], ["Ta", 0.9143, 0.6296, 0.3659], ["O", 0.9534, 0.0003, 0.316], ["Ta", 0.7544, 0.987, 0.7286], ["O", 0.1446, 0.2319, 0.5388], ["Ta", 0.0393, 0.4067, 0.2988], ["Ta", 0.0504, 0.0698, 0.7974], ["O", 0.1944, 0.1135, 0.8488], ["Ta", 0.3223, 0.3043, 0.2779], ["Ta", 0.4191, 0.1615, 0.4452], ["O", 0.0879, 0.4134, 0.3699], ["Ta", 0.227, 0.1776, 0.5888], ["N", 0.5706, 0.9249, 0.693], ["N", 0.0684, 0.1334, 0.4061], ["O", 0.7794, 0.3567, 0.5108], ["O", 0.8121, 0.1011, 0.6611], ["Ta", 0.881, 0.0639, 0.4473], ["O", 0.2948, 0.3555, 0.6323], ["O", 0.8542, 0.8983, 0.4819], ["O", 0.6714, 0.8371, 0.7772], ["O", 0.0487, 0.6284, 0.755], ["O", 0.2633, 0.4464, 0.4736], ["O", 0.5406, 0.6561, 0.6366], ["O", 0.1701, 0.9825, 0.576], ["Ta", 0.837, 0.3807, 0.5856], ["N", 0.244, 0.1263, 0.3092], ["Ta", 0.3735, 0.8974, 0.7104], ["N", 0.6799, 0.2462, 0.622], ["O", 0.0175, 0.3879, 0.7871], ["O", 0.8892, 0.8508, 0.5817], ["O", 0.2699, 0.0496, 0.404], ["Ta", 0.5067, 0.2599, 0.6637], ["N", 0.0755, 0.1082, 0.6384], ["O", 0.2006, 0.8961, 0.7192], ["O", 0.5306, 0.7507, 0.8674], ["O", 0.7936, 0.9113, 0.3937], ["N", 0.2717, 0.6907, 0.6955], ["O", 0.9951, 0.8774, 0.78], ["O", 0.2707, 0.388, 0.878], ["Ta", 0.1628, 0.5397, 0.7497], ["O", 0.4427, 0.338, 0.4525], ["Ta", 0.0179, 0.782, 0.5861], ["N", 0.7906, 0.8484, 0.6816], ["N", 0.2365, 0.5261, 0.5807], ["O", 0.3468, 0.269, 0.2112], ["O", 0.7074, 0.0295, 0.4839], ["O", 0.7116, 0.9592, 0.5854], ["O", 0.9754, 0.4881, 0.6368], ["O", 0.0502, 0.8133, 0.3422], ["O", 0.603, 0.2607, 0.7283], ["Ta", 0.3324, 0.3003, 0.8302], ["O", 0.8887, 0.2228, 0.2951], ["Ta", 0.1144, 0.0132, 0.3546], ["Ta", 0.799, 0.2923, 0.4458], ["O", 0.1939, 0.3771, 0.2817], ["Ta", 0.6563, 0.6375, 0.6911], ["N", 0.0694, 0.5071, 0.2347], ["Ta", 0.5219, 0.5537, 0.3525], ["Ta", 0.6172, 0.0391, 0.631], ["O", 0.6558, 0.935, 0.3042], ["O", 0.4439, 0.9759, 0.7755], ["Ta", 0.1723, 0.6094, 0.6317], ["O", 0.4372, 0.4079, 0.5471], ["O", 0.8019, 0.1449, 0.3948], ["Ta", 0.775, 0.7486, 0.4339], ["O", 0.5055, 0.5041, 0.8248], ["Ta", 0.9254, 0.5989, 0.4902], ["O", 0.3667, 0.0789, 0.507], ["O", 0.3383, 0.2169, 0.6972], ["N", 0.5017, 0.417, 0.3044], ["N", 0.9853, 0.3388, 0.8891], ["O", 0.3192, 0.6187, 0.7925], ["Ta", 0.5582, 0.875, 0.5234], ["Ta", 0.5764, 0.1697, 0.7887], ["O", 0.7452, 0.1342, 0.7657], ["N", 0.5153, 0.6723, 0.532], ["Ta", 0.108, 0.3924, 0.5243], ["O", 0.9573, 0.5213, 0.3206], ["Ta", 0.2995, 0.8896, 0.5351], ["O", 0.7087, 0.2314, 0.8427], ["N", 0.5642, 0.6341, 0.4247], ["N", 0.9859, 0.105, 0.7314], ["O", 0.8712, 0.5781, 0.5654], ["O", 0.796, 0.6306, 0.732], ["O", 0.9413, 0.2943, 0.5689], ["O", 0.5995, 0.1965, 0.4279], ["N", 0.4786, 0.9411, 0.5752], ["O", 0.7403, 0.6283, 0.3597], ["Ta", 0.8175, 0.0484, 0.3332], ["O", 0.5133, 0.5928, 0.7343], ["Ta", 0.1683, 0.243, 0.6988], ["N", 0.9394, 0.7271, 0.4308], ["N", 0.9772, 0.271, 0.4654], ["N", 0.1992, 0.7677, 0.5988], ["O", 0.5026, 0.683, 0.3168], ["N", 0.9145, 0.0849, 0.8354], ["O", 0.147, 0.4102, 0.6989], ["N", 0.3884, 0.8304, 0.4893], ["O", 0.0517, 0.5233, 0.5056], ["Ta", 0.5172, 0.5317, 0.4875], ["N", 0.878, 0.4731, 0.4197], ["H", 0.561, 0.7919, 0.3096], ["H", 0.0379, 0.5777, 0.2277], ["H", 0.4336, 0.2901, 0.195], ["H", 0.1349, 0.5102, 0.2076], ["H", 0.5083, 0.714, 0.9008], ["H", 0.1733, 0.3681, 0.8816], ["H", 0.9987, 0.4338, 0.8992], ["H", 0.978, 0.2837, 0.9204]]}, "definitions": "The barrier for holes is the channel's valence edge less the insulator's, and that for electrons is the insulator's conduction edge less the channel's. By our own rule, the glass's valence edge passes over one filled level for every 20 anions, which in oxides usually puts it 0.2 to 0.7 eV under the highest, and with nitrogen can put it further. Its conduction edge passes over up to as many empty levels that are spread over fewer than ten atoms.", "run_times": ["r²SCAN and HSE06 on the channel in our DFT code, 2 runs (3 to 12 atoms): 22 to 28 s each on 16 vCPUs (AMD EPYC, Intel Xeon).", "melt, quench and vibrations of the glass with PET-MAD, 6 runs (98 atoms): 1,614 to 2,679 s each on 4 vCPUs (AMD EPYC).", "r²SCAN relaxation of the glass in our DFT code, 6 runs (98 atoms): 198 to 735 s each on 16 vCPUs (AMD EPYC, Intel Xeon).", "levels of the glass in our DFT code, once with HSE06 and twice with dielectric-dependent PBE0, 6 runs (98 atoms): 195 to 745 s each on 16 vCPUs (AMD EPYC, Intel Xeon).", "melt and quench of the film with PET-MAD, 16 runs (123 atoms): 758 to 1,588 s each on 4 vCPUs (AMD EPYC, Intel Xeon).", "relaxation of the sheet on the film with PET-MAD and D3, 16 runs (159 atoms): 394 to 850 s each on 4 vCPUs (AMD EPYC).", "r²SCAN+rVV10 relaxation of the stack in our DFT code, 16 runs (159 atoms): 65 to 142 s each on 16 vCPUs (AMD EPYC, Intel Xeon)."]}